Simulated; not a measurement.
{"formula": "WSi", "space_group": "P2_13", "property": "electric field gradients and quadrupole couplings", "method": {"name": "r²SCAN", "program": "dft", "known_error": "In our tests on 74 crystals, 83 quadrupole couplings of various elements lay typically 10% from the measured ones, and within 25% four times in five, though small ones can be far off."}, "notes": ["The gradients are for atoms at rest. Vzz is the tensor's principal value of largest size.", "Spin–orbit coupling is left out, which can move the gradients at and beside W. In our tests it moved some heavy elements' by next to nothing, and Bi's in Bi₂Se₃ by over half.", "We haven't compared a gradient at W with measurement, so the known error doesn't cover it."], "caution": "Some of these results are doubtful; see the notes after them.", "structure": {"cell": {"a": 4.86}, "sites": [["W", "4a", 0.1133, 0.1133, 0.1133], ["Si", "4a", 0.4023, 0.4023, 0.4023]], "relaxed_in": "r²SCAN", "starting_structure": "a calculated one from the Alexandria database"}, "values": {"sites": {"W": {"Vzz_1e21_V_per_m2": -6.82, "asymmetry": 0.0}, "Si": {"Vzz_1e21_V_per_m2": -3.31, "asymmetry": 0.0, "Vzz_axis": "along ⟨111⟩ (towards a neighbouring W)"}}}, "ground_state": {"method": "r²SCAN", "program": "dft", "energy_above_hull_meV_per_atom": 78, "magnetic_order": "none"}, "notes_on_the_results": {"notes": ["Among the atoms of Si, Vzz lies along 4 different directions.", "By Löwdin's projections, Si's p orbital along the axis of Vzz holds 1.01 electrons, and the two across it 0.93 each on average. These counts move charge from anions to cations, so they compare only between sites with like neighbours, and to about 0.03 electron. In our tests an imbalance of under 0.2 electron followed the gradient poorly.", "At W, a coarser mesh of k-points may change the gradient by up to a quarter, or by 0.04 × 10²¹ V/m² where it is small.", "The remaining notes are on the crystal's structure and ground state.", "Another structure of this formula, one from Alexandria in space group P4/nmm, lies 71 meV per atom below the crystal."]}, "run_times": {"this_property": ["r²SCAN single point with electric field gradients (8 atoms, 3,456 k-points): 11 s on 16 vCPUs (AMD EPYC).", "r²SCAN single point with electric field gradients (8 atoms, 13×13×13 k-mesh): 17 s on 4 vCPUs (AMD EPYC).", "r²SCAN single point (8 atoms, 686 k-points): 8 s on 4 vCPUs (AMD EPYC).", "Together these used 4.6 vCPU-minutes."]}}